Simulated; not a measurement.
{"formula": "SrCoAs2", "space_group": "P4/nmm", "property": "relaxed structure and formation energy", "method": {"name": "r²SCAN", "program": "dft", "known_error": "On magnetic metals in our tests, it missed measured formation enthalpies by 0.08 eV per atom and volumes by 2% on average. Its competing phases and elements may have used any of our builds. Put on one zero, their energies agreed within 0.13 meV per atom in nine of ten, but about one magnetic run in fifty ended in another state."}, "notes": ["A learned potential took the relaxation's first steps, and DFT finished it. No distortion of lower symmetry was looked for, except any that an order of spins or orbitals brings, so the crystal may be unstable against one.", "The hull is built from a list of measured and predicted phases of these elements, in the same method. Most of those were relaxed by a learned potential and then loosely by DFT, which in a few left the potential's cell as it was.", "In our tests the cohesive energies of 22 transition metals missed by 0.4 eV per atom on average, and a compound carries its elements' errors in proportion.", "The states at the Fermi level are averaged over about 0.1 eV.", "A label such as As1 counts that element's sites, in the structure's order.", "Our list of phases has no other structure of this formula, so none was compared.", "r²SCAN puts the magnetic metals Cr, Fe and Co too low in energy beside many of their compounds, so one that has been made can seem unstable, most of all where that element is among its competing phases. In our tests, the formation energies of CoSb, Co₂P, Zr₂Co, HfCo₂, FeGe, FeSi and Cr₃Si lay about 0.1 to 0.2 eV per atom above measured ones, but those of Pt's alloys with Cr or Fe (CrPt₃, FePt, FePt₃ and Fe₃Pt) lay about as far below.", "r²SCAN can give a metal moments that are too large, or that the real one lacks, and can choose the wrong order."], "caution": "Some of these results are doubtful; see the notes after them.", "values": {"formation_energy_eV_per_atom": -0.682, "energy_above_hull_meV_per_atom": 71, "cohesive_energy_eV_per_atom": 3.75, "band_gap_eV": 0.0, "states_at_fermi_level_per_eV_per_atom": 0.48, "unenhanced_sommerfeld_coefficient_mJ_per_K2_per_mol_of_atoms": 1.13, "density_g_per_cm3": 5.86, "volume_Å3_per_atom": 21.0, "magnetic_order": "antiferromagnetic", "kind_of_order_is_decided_in_this_method": false, "net_moment_μB_per_formula_unit": 0.0, "dimensions_of_bonding": 3, "is_polar": false, "nearest_neighbours_Å": {"Co–As": 2.33, "As–As": 2.8, "Sr–As": 3.19}, "neighbours": {"Sr": "8 As (4 at 3.19 and 4 at 3.23 Å)", "Co": "4 As at 2.33 Å and 4 Co at 2.80 Å [CoAs₄ tetrahedron, angles 106 to 116°]", "As1": "4 As at 2.80 Å and 4 Sr at 3.19 Å", "As2": "4 Co at 2.33 Å and 4 Sr at 3.23 Å"}, "shortest_distances_of_other_pairs_Å": {"Sr–Co": 3.46, "Sr–Sr": 3.97}, "lowest_mixture_of_other_formulas": [{"formula": "SrCo2As2", "space_group": "I4/mmm", "share_of_atoms": 0.417, "formation_energy_eV_per_atom": -0.608, "structure_is_from": "the Materials Project"}, {"formula": "SrAs", "space_group": "P-62m", "share_of_atoms": 0.333, "formation_energy_eV_per_atom": -1.291, "structure_is_from": "the Materials Project"}, {"formula": "CoAs2", "space_group": "P2_1/c", "share_of_atoms": 0.25, "formation_energy_eV_per_atom": -0.277, "structure_is_from": "the Materials Project"}], "energy_above_that_mixture_meV_per_atom": 71}, "structure": {"origin_choice": 2, "cell": {"a": 3.965, "c": 10.682}, "sites": [["Sr", "2c", 0.25, 0.25, 0.2659], ["Co", "2a", 0.75, 0.25, 0], ["As", "2b", 0.75, 0.25, 0.5], ["As", "2c", 0.25, 0.25, 0.8848]], "relaxed_in": "r²SCAN", "before_relaxation": {"source": "a calculated one from the Alexandria database", "space_group": "P4/nmm", "origin_choice": 2, "cell": {"a": 3.995, "c": 10.681}, "sites": [["Sr", "2c", 0.25, 0.25, 0.2651], ["Co", "2a", 0.75, 0.25, 0], ["As", "2b", 0.75, 0.25, 0.5], ["As", "2c", 0.25, 0.25, 0.8856]]}}, "notes_on_the_results": {"notes": ["Through its 8 As, Sr shares faces with 4 Sr, edges with 4 Sr and 4 Co, and corners with 4 Sr and 8 Co. Through its 4 As, Co shares edges with 4 Sr and 4 Co, and corners with 8 Sr and 4 Co (Co–As–Co 116°).", "The formation energy is relative to fcc Sr (ferromagnetic in r²SCAN, unlike the real metal; the moments lower that metal by about 8 meV per Sr atom), ferromagnetic fcc Co (lower in r²SCAN than its usual form) and black As (not its usual form).", "The magnetic order is undecided, since the lowest states are too close to rank with confidence.", "In its magnetic order, a distortion strains the crystal by up to 1.0%, which is averaged out in the structure that is given."]}, "run_times": {"relaxation_and_ground_state": ["The learned potential PET-OMat, first guess at the structure, which DFT may not use (8 atoms): 7 s on 4 vCPUs (Intel Xeon).", "r²SCAN single point, 10 runs: from 14 s (8 atoms, 256 k-points, light settings) to 61 s (8 atoms, 588 k-points, spin-polarised) on 4 vCPUs (Intel Xeon), summing to 5.5 min.", "r²SCAN single point, 11 runs (spin-polarised): from 7 s (16 atoms, 128 k-points, light settings) to 56 s (32 atoms, 64 k-points, light settings) on 16 vCPUs, summing to 4.9 min.", "r²SCAN relaxation, 7 runs (spin-polarised): from 11 s (8 atoms, 256 k-points, 4 steps) to 96 s (16 atoms, 400 k-points, 5 steps) on 16 vCPUs, summing to 5.0 min.", "r²SCAN single point with band energies (16 atoms, 400 k-points, bands at 150 k-points, spin-polarised): 1.7 min on 16 vCPUs (Intel Xeon).", "Together these used 3.5 vCPU-hours."]}}